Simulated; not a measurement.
{"formula": "MgIrB4", "space_group": "Pbam", "property": "optical response and colour of a metal", "method": {"name": "r²SCAN", "program": "dft", "known_error": "In our tests on 21 metals, its reflectance near 633 nm missed the measured one by 4 percentage points in the median, but by 19 to 28 in copper, TiN and AuAl₂, and in an earlier test by 38 in VN."}, "notes": ["The spectrum is that of independent particles, without local fields or spin–orbit coupling. The free electrons' damping isn't calculated, but taken as 0.1 eV. The transitions between bands are smeared by 0.1 eV, and their lifetimes, which would smooth peaks and dips, are left out.", "A reflectance is a flat surface's at normal incidence, and the colour is that of its mirror reflection in daylight. They and ε are means over polarisations. The film is free-standing and has that mean ε, and the sunlight is AM1.5G. The sphere is far smaller than the wavelength, and a value for a range is a mean over photon energy.", "The lowest plasmon is taken as the first energy at which ε₁ rises through zero with an ε₂ under 2, or under 5 if that zero is sharp. The strongest peak of energy loss can lie far higher. Over 8 eV ε₁ often grazes zero, so the plasmon can be many eV wide, and another zero could have counted. Its energy hasn't been tested against measurement."], "values": {"unscreened_plasma_energy_of_free_electrons_eV": 2.58, "least_unscreened_plasma_energy_over_polarisations_eV": 2.3, "polarisation_of_plasmon_and_onset": "along a", "lowest_plasmon_eV": 22.8, "interband_onset_eV": null, "reflectance_percent": {"450 nm": 35, "550 nm": 39, "633 nm": 38, "650 nm": 37}, "permittivity_at_633_nm": {"ε1": 13, "ε2": 9.7}, "interband_ε2": {"0.5 eV": 15, "0.75 eV": 8.2, "1 eV": 6.4, "1.25 eV": 6.6, "1.5 eV": 7.3, "2 eV": 9.7, "3 eV": 11, "5 eV": 10}, "colour_CIELAB": {"L*": 69, "a*": -3, "b*": 3, "C*": 4}, "sunlight_absorbed_by_an_opaque_piece_percent": 62, "daylight_through_a_10_nm_film_percent": 34, "width_of_hyperbolic_range_eV": 0.0, "absorption_of_a_small_sphere_in_water_um2_per_um3": {"400 to 700 nm": 9.4, "700 to 1350 nm": 4.9}, "mean_interband_ε2_from_800_to_2500_nm": 7.9}, "structure": {"cell": {"a": 5.869, "b": 11.279, "c": 3.438}, "sites": [["Mg", "4g", 0.1285, 0.1505, 0], ["Ir", "4g", 0.1506, 0.4031, 0], ["B", "4h", 0.0202, 0.6943, 0.5], ["B", "4h", 0.1143, 0.5497, 0.5], ["B", "4h", 0.1335, 0.9729, 0.5], ["B", "4h", 0.1994, 0.8134, 0.5]], "relaxed_in": "r²SCAN", "starting_structure": "a calculated one from the Alexandria database"}, "ground_state": {"method": "r²SCAN", "program": "dft", "energy_above_hull_meV_per_atom": 58, "magnetic_order": "none"}, "notes_on_the_results": {"notes": ["The free electrons' plasma energy is 2.58 eV (2.9 along a, 2.5 along b and 2.3 along c). The plasmon is given for light polarised along a, where the crystal conducts best. That polarisation's ε₁ first rises through zero at 0.87 eV, but with an ε₂ of 9.6 that is too damped to count as a plasmon. The lowest zero that is sharp, or has little loss, is the plasmon at 22.80 eV.", "Up to 8 eV, the mean ε₂ of the transitions between bands has local peaks of 13 at 2.5 eV and 13 at 4.4 eV. For light polarised along a, the ε₂ of the transitions between bands is already over 1 at 0.3 eV, the lowest energy that is looked at, so no onset is given. A clear window, in which it stays under 1 just above the plasmon, is looked for only where the plasmon lies under 5 eV.", "At 633 nm, by axis, ε is 8.7 + 8.6i along a, 12 + 7.1i along b and 18 + 13i along c. Depending on the polarisation, it reflects 34% along a, 35% along b and 44% along c, a contrast of 10 points.", "Between 0.5 and 5 eV, a small sphere of it in water absorbs with its most prominent peak at 0.87 eV, where its cross-section for each volume is 5.3 μm² per μm³ and ε is 0.01 + 9.6i for the polarisation that absorbs most. By 5 eV that cross-section has risen further, to 31. The sphere's plasmon needs ε₁ near −3.5 and a small ε₂.", "From 4.66 eV to 8 eV, the highest that is looked at, ε₁ is negative for one polarisation and positive for another, and that is the widest of several such stretches. But to count as hyperbolic it has to be larger in size than ε₂ in both, and no such range is 0.05 eV wide. Within that stretch it comes nearest at 7.72 eV, where ε is 2.1 + 7.0i along a, 2.0 + 7.2i along b and −1.8 + 6.2i along c."]}, "run_times": {"this_property": ["r²SCAN single point with independent-particle optics (24 atoms, 270 k-points, 135-point k-mesh for the optics, 179 bands, k·p interpolation between the k-points): 33 s on 16 vCPUs (AMD EPYC)."]}}